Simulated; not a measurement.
{"formula": "Y8NiAg2", "space_group": "C2/m", "property": "magnetic ground state among collinear orders", "method": {"name": "r²SCAN", "program": "dft", "known_error": "On metals of V to Ni other than oxides and halides in our tests, it told rightly whether a magnet has a net moment or is an antiferromagnet in 82 of 96, made strong magnets' net moments 14% too large on average, and gave moments to 13 of 22 that have no magnetic order. Its competing phases and elements may have used any of our builds. Put on one zero, their energies agreed within 0.13 meV per atom in nine of ten, but about one magnetic run in fifty ended in another state."}, "notes": ["The moments are spins alone, and a site's is that within a sphere whose radius is about 0.4 of its atom's shortest bond.", "A label such as Y1 counts that element's sites, in the structure's order.", "Plain r²SCAN's moments in the antiferromagnetic metals that we tested were about right where the measured ones are large, but 1 to 2 μB too high where those are about 2 μB or less. Plain r²SCAN also gives moments, small or large, to many metals that have no magnetic order."], "caution": "Some of these results are doubtful; see the notes after them.", "structure": {"cell": {"a": 17.567, "b": 5.224, "c": 6.8, "beta": 107.06}, "sites": [["Y", "4i", 0.0887, 0, 0.4349], ["Y", "4i", 0.1602, 0, 0.9705], ["Y", "4i", 0.2993, 0, 0.6857], ["Y", "4i", 0.4711, 0, 0.2098], ["Ni", "2a", 0, 0, 0], ["Ag", "4i", 0.3152, 0, 0.2771]], "relaxed_in": "r²SCAN", "starting_structure": "a calculated one from the Alexandria database"}, "values": {"magnetic_order": "antiferromagnetic", "kind_of_order_is_decided_in_this_method": true, "net_moment_μB_per_formula_unit": 0.0, "site_moments_μB": {"Y1": [0.13, -0.13], "Y4": [0.05, -0.05], "Ni": [0.55, -0.55]}, "list_of_orders": [{"order": "the ground state's order (spins opposed in none of the Ni–Ni pairs at 5.22 Å, none at 6.80 Å and all at 9.16 Å)", "energy_meV_per_magnetic_atom": -10.3}, {"order": "parallel spins", "energy_meV_per_magnetic_atom": 0}, {"order": "spins opposed in none of the Ni–Ni pairs at 5.22 Å, all at 6.80 Å and none at 9.16 Å", "energy_meV_per_magnetic_atom": 26}, {"order": "spins opposed in all of the Ni–Ni pairs at 5.22 Å, none at 6.80 Å and half at 9.16 Å", "energy_meV_per_magnetic_atom": 28}]}, "ground_state": {"method": "r²SCAN", "program": "dft", "energy_above_hull_meV_per_atom": 54}, "notes_on_the_results": {"notes": ["By their coarse meshes of k-points, the list's energies can be several meV off.", "Spins are parallel out to 8.58 Å, and opposed in all of the Ni–Ni pairs at 9.16 Å and in all at 9.75 Å. The spins form alternating (100) layers, 8.4 Å apart.", "This is the lowest state found from seven collinear starts. The list's distances and energies, per Ni, are from rougher runs with fewer k-points, on the structure relaxed from parallel spins. With the full k-points, and relaxed only where that promised a gain, this state lies 8.3 meV per Ni below parallel spins. Relaxing this order promised next to no gain, so its structure is the one to which the parallel start relaxed. The list leaves out further states, from +40 up."]}}